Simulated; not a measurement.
{"series": "A free film of polar orthorhombic (Pca2₁) Hf0.5Zr0.5O2 with (011) faces, 8 layers of cations thick, at its crystal's own lattice, with both faces ended alike", "what_changes": "the ending", "about": "These values are gathered from the members' own records, and the series may have further members that aren't given here. A pair of members is compared in the methods that have both. The methods disagree on it if two put it in opposite orders, each by more than any stated margin, and it's otherwise too close to tell if one is within that margin. Signs are counted likewise. A percentage is null where the mean size is within the margin. Agreement between methods doesn't show that they're right.", "quantities": [{"quantity": "the film's gap, in eV", "methods_and_checks": [{"for": ["bare"], "about": "Single points, in VASP unless another code is named, on r²SCAN+rVV10 structures that the learned potential PET-MAD searched, at 0 K with static nuclei. One-shot HSE06 is HSE06's energy and levels on r²SCAN+rVV10's orbitals, without self-consistency. The crystals' ionisation energies in HSE06, one-shot or self-consistent, against 9 from photoemission on oxides and GaN: 7% off on average (our mark is 10%), and 3 are too large in size; the changes between them are 71% off (mark 50%), and 24 of 27 go the right way. This missed our marks. A search with twice the effort, from another seed, found a lower form, by over 0.02 J/m², in 0 of 40 bare films that keep their phase. The largest gain was 0.00 J/m², or 0% of their mean surface energy. The records give the forms so found, but a film with no such start may have missed as much. One-shot gaps are wider than self-consistent ones by 10% in TiO2, 32% in CeO2, and within 5% of them in our other compounds that had both."}, {"for": ["1 × (H2O taken up) on each face", "2 × (H2O taken up) on each face", "3 × (H2O taken up) on each face", "4 × (H2O taken up) on each face", "5 × (H2O taken up) on each face", "1 × (HF taken up) on each face", "3 × (HF taken up) on each face", "1 × (HCl taken up) on each face", "3 × (HCl taken up) on each face", "1 × (NH3 taken up) on each face", "3 × (NH3 taken up) on each face", "1 × (O replaced by NH) on each face", "3 × (O replaced by NH) on each face"], "about": "Single points, in VASP unless another code is named, on r²SCAN+rVV10 structures that the learned potential PET-MAD searched, at 0 K with static nuclei. One-shot HSE06 is HSE06's energy and levels on r²SCAN+rVV10's orbitals, without self-consistency. The crystals' ionisation energies in HSE06, one-shot or self-consistent, against 9 from photoemission on oxides and GaN: 7% off on average (our mark is 10%), and 3 are too large in size; the changes between them are 71% off (mark 50%), and 24 of 27 go the right way. This missed our marks. A search with twice the effort, from another seed, found a lower form, by over 0.02 J/m², in 3 of 34 films with an ending or moved ions that keep their phase. The largest gain was 0.09 J/m², or 8% of their mean surface energy. The records give the forms so found, but a film with no such start may have missed as much. With hydrogen on the faces, the levels depend on which of several nearly tied arrangements is lowest. In 33 of our first 94 watered films with several forms, those within 0.1 eV of each other differed by over 0.5 eV in the vacuum's step, and by up to 1.9 eV, or 30% of an ionisation energy. One-shot gaps are wider than self-consistent ones by 10% in TiO2, 32% in CeO2, and within 5% of them in our other compounds that had both."}, {"for": ["1 × (O replaced by 2 F) on each face", "2 × (O replaced by 2 F) on each face", "3 × (O replaced by 2 F) on each face", "1 × (O replaced by 2 Cl) on each face", "1 × (3 O replaced by 2 N) on each face", "1 × (O added as a peroxide) on each face", "3 × (O added as a peroxide) on each face"], "about": "Single points, in VASP unless another code is named, on r²SCAN+rVV10 structures that the learned potential PET-MAD searched, at 0 K with static nuclei. One-shot HSE06 is HSE06's energy and levels on r²SCAN+rVV10's orbitals, without self-consistency. The crystals' ionisation energies in HSE06, one-shot or self-consistent, against 9 from photoemission on oxides and GaN: 7% off on average (our mark is 10%), and 3 are too large in size; the changes between them are 71% off (mark 50%), and 24 of 27 go the right way. This missed our marks. A search with twice the effort, from another seed, found a lower form, by over 0.02 J/m², in 3 of 34 films with an ending or moved ions that keep their phase. The largest gain was 0.09 J/m², or 8% of their mean surface energy. The records give the forms so found, but a film with no such start may have missed as much. One-shot gaps are wider than self-consistent ones by 10% in TiO2, 32% in CeO2, and within 5% of them in our other compounds that had both."}], "members": [{"member": "bare", "note": "A film that we count as having left this phase is 0.35 J/m² lower in r²SCAN+rVV10. Its faces have over 11 μC/cm² of uncancelled charge. Any faces with which it leaves its phase are passed over, so its faces needn't be those that it has at other thicknesses.", "r²SCAN+rVV10": 2.88, "one-shot HSE06": 3.98, "HSE06": 3.72}, {"member": "1 × (H2O taken up) on each face", "note": "A film that we count as having left this phase is 0.10 J/m² lower in r²SCAN+rVV10. Its faces have over 11 μC/cm² of uncancelled charge. Any faces with which it leaves its phase are passed over, so its faces needn't be those that it has at other thicknesses. The bare film that its change counts from is only metastable, 0.35 J/m² over one that has left the phase, in r²SCAN+rVV10.", "r²SCAN+rVV10": 3.26, "one-shot HSE06": 4.5}, {"member": "2 × (H2O taken up) on each face", "note": "A film that we count as having left this phase is 0.04 J/m² lower in r²SCAN+rVV10. Its faces have over 11 μC/cm² of uncancelled charge. The bare film that its change counts from is only metastable, 0.35 J/m² over one that has left the phase, in r²SCAN+rVV10.", "r²SCAN+rVV10": 3.24, "one-shot HSE06": 4.24}, {"member": "3 × (H2O taken up) on each face", "note": "Its faces have over 11 μC/cm² of uncancelled charge. The bare film that its change counts from is only metastable, 0.35 J/m² over one that has left the phase, in r²SCAN+rVV10.", "r²SCAN+rVV10": 3.02, "one-shot HSE06": 4.28}, {"member": "4 × (H2O taken up) on each face", "note": "Its faces have over 11 μC/cm² of uncancelled charge. The bare film that its change counts from lies on another cut of the crystal, so that change includes rearranging the film from one cut to the other. The bare film that its change counts from is only metastable, 0.35 J/m² over one that has left the phase, in r²SCAN+rVV10. Some of its molecules are on no cation, and its levels depend on how those are turned, so they aren't compared."}, {"member": "5 × (H2O taken up) on each face", "note": "Its faces have over 11 μC/cm² of uncancelled charge. The bare film that its change counts from is only metastable, 0.35 J/m² over one that has left the phase, in r²SCAN+rVV10. Some of its molecules are on no cation, and its levels depend on how those are turned, so they aren't compared."}, {"member": "1 × (HF taken up) on each face", "note": "A film that we count as having left this phase is 0.10 J/m² lower in r²SCAN+rVV10. Its faces have over 11 μC/cm² of uncancelled charge. Any faces with which it leaves its phase are passed over, so its faces needn't be those that it has at other thicknesses. The bare film that its change counts from is only metastable, 0.35 J/m² over one that has left the phase, in r²SCAN+rVV10.", "r²SCAN+rVV10": 3.36, "one-shot HSE06": 4.58}, {"member": "3 × (HF taken up) on each face", "note": "Its faces have over 11 μC/cm² of uncancelled charge. The bare film that its change counts from is only metastable, 0.35 J/m² over one that has left the phase, in r²SCAN+rVV10.", "r²SCAN+rVV10": 3.35, "one-shot HSE06": 4.62}, {"member": "1 × (HCl taken up) on each face", "note": "A film that we count as having left this phase is 0.11 J/m² lower in r²SCAN+rVV10. Its faces have over 11 μC/cm² of uncancelled charge. Any faces with which it leaves its phase are passed over, so its faces needn't be those that it has at other thicknesses. The bare film that its change counts from is only metastable, 0.35 J/m² over one that has left the phase, in r²SCAN+rVV10.", "r²SCAN+rVV10": 2.88, "one-shot HSE06": 4.04}, {"member": "3 × (HCl taken up) on each face", "note": "A film that we count as having left this phase is 0.05 J/m² lower in r²SCAN+rVV10. Its faces have over 11 μC/cm² of uncancelled charge. The bare film that its change counts from is only metastable, 0.35 J/m² over one that has left the phase, in r²SCAN+rVV10. Some of its molecules are on no cation, and its levels depend on how those are turned, so they aren't compared."}, {"member": "1 × (NH3 taken up) on each face", "note": "A film that we count as having left this phase is 0.28 J/m² lower in r²SCAN+rVV10. Its faces have over 11 μC/cm² of uncancelled charge. Any faces with which it leaves its phase are passed over, so its faces needn't be those that it has at other thicknesses. The bare film that its change counts from is only metastable, 0.35 J/m² over one that has left the phase, in r²SCAN+rVV10.", "r²SCAN+rVV10": 1.99, "one-shot HSE06": 3.08}, {"member": "3 × (NH3 taken up) on each face", "note": "A film that we count as having left this phase is 0.04 J/m² lower in r²SCAN+rVV10. Its faces have over 11 μC/cm² of uncancelled charge. The bare film that its change counts from is only metastable, 0.35 J/m² over one that has left the phase, in r²SCAN+rVV10. Some of its molecules are on no cation, and its levels depend on how those are turned, so they aren't compared."}, {"member": "1 × (O replaced by 2 F) on each face", "note": "A film that we count as having left this phase is 0.07 J/m² lower in r²SCAN+rVV10. Its faces have over 11 μC/cm² of uncancelled charge. The bare film that its change counts from is only metastable, 0.35 J/m² over one that has left the phase, in r²SCAN+rVV10.", "r²SCAN+rVV10": 3.46, "one-shot HSE06": 4.71}, {"member": "2 × (O replaced by 2 F) on each face", "note": "Its faces have over 11 μC/cm² of uncancelled charge. The bare film that its change counts from is only metastable, 0.35 J/m² over one that has left the phase, in r²SCAN+rVV10.", "r²SCAN+rVV10": 3.39, "one-shot HSE06": 4.65}, {"member": "3 × (O replaced by 2 F) on each face", "note": "A film that we count as having left this phase is 0.06 J/m² lower in r²SCAN+rVV10. Its faces have over 11 μC/cm² of uncancelled charge. It lies on another cut of the crystal than the one that breaks the fewest bonds, on which it ended higher or left its phase. Its cut leaves part of a rumpled layer on each face, so each of its layers here joins parts of two. Like films may lie on either cut, and a difference between them can be mainly due to that. The bare film that its change counts from lies on another cut of the crystal, so that change includes rearranging the film from one cut to the other. The bare film that its change counts from is only metastable, 0.35 J/m² over one that has left the phase, in r²SCAN+rVV10.", "r²SCAN+rVV10": 4.21, "one-shot HSE06": 5.48}, {"member": "1 × (O replaced by 2 Cl) on each face", "note": "A film that we count as having left this phase is 0.08 J/m² lower in r²SCAN+rVV10. Its faces have over 11 μC/cm² of uncancelled charge. The bare film that its change counts from is only metastable, 0.35 J/m² over one that has left the phase, in r²SCAN+rVV10.", "r²SCAN+rVV10": 3.06, "one-shot HSE06": 4.2}, {"member": "1 × (O replaced by NH) on each face", "note": "A film that we count as having left this phase is 0.30 J/m² lower in r²SCAN+rVV10. Its faces have over 11 μC/cm² of uncancelled charge. Any faces with which it leaves its phase are passed over, so its faces needn't be those that it has at other thicknesses. The bare film that its change counts from is only metastable, 0.35 J/m² over one that has left the phase, in r²SCAN+rVV10.", "r²SCAN+rVV10": 3.16, "one-shot HSE06": 4.27, "HSE06": 4.14}, {"member": "3 × (O replaced by NH) on each face", "note": "Its faces have over 11 μC/cm² of uncancelled charge. It may be partway to the tetragonal (P4₂/nmc) phase, whose crystal, turned and evenly strained, fits its middle better than its own does: the atoms are a root-mean-square 0.31 Å off, against 0.33. The bare film that its change counts from lies on another cut of the crystal, so that change includes rearranging the film from one cut to the other. The bare film that its change counts from is only metastable, 0.35 J/m² over one that has left the phase, in r²SCAN+rVV10.", "r²SCAN+rVV10": 2.92, "one-shot HSE06": 3.75, "HSE06": 3.51}, {"member": "1 × (3 O replaced by 2 N) on each face", "note": "Its faces have over 11 μC/cm² of uncancelled charge. The bare film that its change counts from is only metastable, 0.35 J/m² over one that has left the phase, in r²SCAN+rVV10.", "r²SCAN+rVV10": 2.6, "one-shot HSE06": 3.55, "HSE06": 3.44}, {"member": "1 × (O added as a peroxide) on each face", "note": "It has left its phase, as it was cut. The bare film that its change counts from is only metastable, 0.35 J/m² over one that has left the phase, in r²SCAN+rVV10.", "r²SCAN+rVV10": 4.16, "one-shot HSE06": 5.57, "HSE06": 5.46}, {"member": "3 × (O added as a peroxide) on each face", "note": "Its faces have over 11 μC/cm² of uncancelled charge. A triplet of the film was tried, and didn't converge. The bare film that its change counts from is only metastable, 0.35 J/m² over one that has left the phase, in r²SCAN+rVV10.", "r²SCAN+rVV10": 2.9, "one-shot HSE06": 4.33}], "agreement": {"margin": 0.05, "all methods": {"on_each_member's_sign": {"agree": 17, "disagree": 0}, "on_each_pair's_order": {"agree": 116, "disagree": 3, "too_close_to_tell": 17}}, "one-shot HSE06 against r²SCAN+rVV10": {"on_each_member's_sign": {"agree": 17, "disagree": 0}, "on_each_pair's_order": {"agree": 116, "disagree": 3, "too_close_to_tell": 17}, "mean_difference": 1.18, "mean_absolute_difference_as_percent_of_the_mean_size": 37.1, "mean_absolute_difference_in_changes_between_members_as_percent_of_their_mean_size": 31.0}, "HSE06 against r²SCAN+rVV10": {"on_each_member's_sign": {"agree": 5, "disagree": 0}, "on_each_pair's_order": {"agree": 9, "disagree": 0, "too_close_to_tell": 1}, "mean_difference": 0.91, "mean_absolute_difference_as_percent_of_the_mean_size": 28.9, "mean_absolute_difference_in_changes_between_members_as_percent_of_their_mean_size": 45.9}}}, {"quantity": "the vacuum's level beside the polarisation's negative face, over that beside its positive one, in eV", "methods_and_checks": [{"for": ["bare"], "about": "Single points, in VASP unless another code is named, on r²SCAN+rVV10 structures that the learned potential PET-MAD searched, at 0 K with static nuclei. One-shot HSE06 is HSE06's energy and levels on r²SCAN+rVV10's orbitals, without self-consistency. It hasn't been checked against measurements. A search with twice the effort, from another seed, found a lower form, by over 0.02 J/m², in 0 of 40 bare films that keep their phase. The largest gain was 0.00 J/m², or 0% of their mean surface energy. The records give the forms so found, but a film with no such start may have missed as much."}, {"for": ["1 × (H2O taken up) on each face", "2 × (H2O taken up) on each face", "3 × (H2O taken up) on each face", "1 × (HF taken up) on each face", "3 × (HF taken up) on each face", "1 × (HCl taken up) on each face", "1 × (NH3 taken up) on each face", "1 × (O replaced by NH) on each face", "3 × (O replaced by NH) on each face"], "about": "Single points, in VASP unless another code is named, on r²SCAN+rVV10 structures that the learned potential PET-MAD searched, at 0 K with static nuclei. One-shot HSE06 is HSE06's energy and levels on r²SCAN+rVV10's orbitals, without self-consistency. It hasn't been checked against measurements. A search with twice the effort, from another seed, found a lower form, by over 0.02 J/m², in 3 of 34 films with an ending or moved ions that keep their phase. The largest gain was 0.09 J/m², or 8% of their mean surface energy. The records give the forms so found, but a film with no such start may have missed as much. With hydrogen on the faces, the levels depend on which of several nearly tied arrangements is lowest. In 33 of our first 94 watered films with several forms, those within 0.1 eV of each other differed by over 0.5 eV in the vacuum's step, and by up to 1.9 eV, or 30% of an ionisation energy."}, {"for": ["1 × (O replaced by 2 F) on each face", "2 × (O replaced by 2 F) on each face", "3 × (O replaced by 2 F) on each face", "1 × (O replaced by 2 Cl) on each face", "1 × (3 O replaced by 2 N) on each face", "1 × (O added as a peroxide) on each face", "3 × (O added as a peroxide) on each face"], "about": "Single points, in VASP unless another code is named, on r²SCAN+rVV10 structures that the learned potential PET-MAD searched, at 0 K with static nuclei. One-shot HSE06 is HSE06's energy and levels on r²SCAN+rVV10's orbitals, without self-consistency. It hasn't been checked against measurements. A search with twice the effort, from another seed, found a lower form, by over 0.02 J/m², in 3 of 34 films with an ending or moved ions that keep their phase. The largest gain was 0.09 J/m², or 8% of their mean surface energy. The records give the forms so found, but a film with no such start may have missed as much."}], "members": [{"member": "bare", "note": "A film that we count as having left this phase is 0.35 J/m² lower in r²SCAN+rVV10. Its faces have over 11 μC/cm² of uncancelled charge. Any faces with which it leaves its phase are passed over, so its faces needn't be those that it has at other thicknesses.", "r²SCAN+rVV10": 1.74, "r²SCAN": 1.74, "PBEsol": 1.59, "LDA": 1.57}, {"member": "1 × (H2O taken up) on each face", "note": "A film that we count as having left this phase is 0.10 J/m² lower in r²SCAN+rVV10. Its faces have over 11 μC/cm² of uncancelled charge. Any faces with which it leaves its phase are passed over, so its faces needn't be those that it has at other thicknesses. The bare film that its change counts from is only metastable, 0.35 J/m² over one that has left the phase, in r²SCAN+rVV10.", "r²SCAN+rVV10": 2.01, "r²SCAN": 2.01, "PBEsol": 1.83, "LDA": 1.84}, {"member": "2 × (H2O taken up) on each face", "note": "A film that we count as having left this phase is 0.04 J/m² lower in r²SCAN+rVV10. Its faces have over 11 μC/cm² of uncancelled charge. The bare film that its change counts from is only metastable, 0.35 J/m² over one that has left the phase, in r²SCAN+rVV10.", "r²SCAN+rVV10": 2.14, "r²SCAN": 2.14, "PBEsol": 1.96, "LDA": 1.98}, {"member": "3 × (H2O taken up) on each face", "note": "Its faces have over 11 μC/cm² of uncancelled charge. The bare film that its change counts from is only metastable, 0.35 J/m² over one that has left the phase, in r²SCAN+rVV10.", "r²SCAN+rVV10": 2.3, "r²SCAN": 2.3, "PBEsol": 2.08, "LDA": 2.08}, {"member": "1 × (HF taken up) on each face", "note": "A film that we count as having left this phase is 0.10 J/m² lower in r²SCAN+rVV10. Its faces have over 11 μC/cm² of uncancelled charge. Any faces with which it leaves its phase are passed over, so its faces needn't be those that it has at other thicknesses. The bare film that its change counts from is only metastable, 0.35 J/m² over one that has left the phase, in r²SCAN+rVV10.", "r²SCAN+rVV10": 1.93, "r²SCAN": 1.93, "PBEsol": 1.76, "LDA": 1.78}, {"member": "3 × (HF taken up) on each face", "note": "Its faces have over 11 μC/cm² of uncancelled charge. The bare film that its change counts from is only metastable, 0.35 J/m² over one that has left the phase, in r²SCAN+rVV10.", "r²SCAN+rVV10": 1.58, "r²SCAN": 1.58, "PBEsol": 1.37, "LDA": 1.35}, {"member": "1 × (HCl taken up) on each face", "note": "A film that we count as having left this phase is 0.11 J/m² lower in r²SCAN+rVV10. Its faces have over 11 μC/cm² of uncancelled charge. Any faces with which it leaves its phase are passed over, so its faces needn't be those that it has at other thicknesses. The bare film that its change counts from is only metastable, 0.35 J/m² over one that has left the phase, in r²SCAN+rVV10.", "r²SCAN+rVV10": 1.99, "r²SCAN": 1.99, "PBEsol": 1.81, "LDA": 1.82}, {"member": "1 × (NH3 taken up) on each face", "note": "A film that we count as having left this phase is 0.28 J/m² lower in r²SCAN+rVV10. Its faces have over 11 μC/cm² of uncancelled charge. Any faces with which it leaves its phase are passed over, so its faces needn't be those that it has at other thicknesses. The bare film that its change counts from is only metastable, 0.35 J/m² over one that has left the phase, in r²SCAN+rVV10.", "r²SCAN+rVV10": 2.07, "r²SCAN": 2.07, "PBEsol": 1.91, "LDA": 1.92}, {"member": "1 × (O replaced by 2 F) on each face", "note": "A film that we count as having left this phase is 0.07 J/m² lower in r²SCAN+rVV10. Its faces have over 11 μC/cm² of uncancelled charge. The bare film that its change counts from is only metastable, 0.35 J/m² over one that has left the phase, in r²SCAN+rVV10.", "r²SCAN+rVV10": 1.51, "r²SCAN": 1.51, "PBEsol": 1.34, "LDA": 1.35}, {"member": "2 × (O replaced by 2 F) on each face", "note": "Its faces have over 11 μC/cm² of uncancelled charge. The bare film that its change counts from is only metastable, 0.35 J/m² over one that has left the phase, in r²SCAN+rVV10.", "r²SCAN+rVV10": 1.66, "r²SCAN": 1.66, "PBEsol": 1.49, "LDA": 1.48}, {"member": "3 × (O replaced by 2 F) on each face", "note": "A film that we count as having left this phase is 0.06 J/m² lower in r²SCAN+rVV10. Its faces have over 11 μC/cm² of uncancelled charge. It lies on another cut of the crystal than the one that breaks the fewest bonds, on which it ended higher or left its phase. Its cut leaves part of a rumpled layer on each face, so each of its layers here joins parts of two. Like films may lie on either cut, and a difference between them can be mainly due to that. The bare film that its change counts from lies on another cut of the crystal, so that change includes rearranging the film from one cut to the other. The bare film that its change counts from is only metastable, 0.35 J/m² over one that has left the phase, in r²SCAN+rVV10.", "r²SCAN+rVV10": 0.5, "r²SCAN": 0.5, "PBEsol": 0.44, "LDA": 0.44}, {"member": "1 × (O replaced by 2 Cl) on each face", "note": "A film that we count as having left this phase is 0.08 J/m² lower in r²SCAN+rVV10. Its faces have over 11 μC/cm² of uncancelled charge. The bare film that its change counts from is only metastable, 0.35 J/m² over one that has left the phase, in r²SCAN+rVV10.", "r²SCAN+rVV10": 1.12, "r²SCAN": 1.12, "PBEsol": 0.99, "LDA": 0.99}, {"member": "1 × (O replaced by NH) on each face", "note": "A film that we count as having left this phase is 0.30 J/m² lower in r²SCAN+rVV10. Its faces have over 11 μC/cm² of uncancelled charge. Any faces with which it leaves its phase are passed over, so its faces needn't be those that it has at other thicknesses. The bare film that its change counts from is only metastable, 0.35 J/m² over one that has left the phase, in r²SCAN+rVV10.", "r²SCAN+rVV10": 1.13, "r²SCAN": 1.13, "PBEsol": 1.04, "LDA": 1.04}, {"member": "3 × (O replaced by NH) on each face", "note": "Its faces have over 11 μC/cm² of uncancelled charge. It may be partway to the tetragonal (P4₂/nmc) phase, whose crystal, turned and evenly strained, fits its middle better than its own does: the atoms are a root-mean-square 0.31 Å off, against 0.33. The bare film that its change counts from lies on another cut of the crystal, so that change includes rearranging the film from one cut to the other. The bare film that its change counts from is only metastable, 0.35 J/m² over one that has left the phase, in r²SCAN+rVV10.", "r²SCAN+rVV10": 0.71, "r²SCAN": 0.71, "PBEsol": 0.63, "LDA": 0.64}, {"member": "1 × (3 O replaced by 2 N) on each face", "note": "Its faces have over 11 μC/cm² of uncancelled charge. The bare film that its change counts from is only metastable, 0.35 J/m² over one that has left the phase, in r²SCAN+rVV10.", "r²SCAN+rVV10": 0.58, "r²SCAN": 0.58, "PBEsol": 0.51, "LDA": 0.51}, {"member": "1 × (O added as a peroxide) on each face", "note": "It has left its phase, as it was cut. The bare film that its change counts from is only metastable, 0.35 J/m² over one that has left the phase, in r²SCAN+rVV10.", "r²SCAN+rVV10": -0.01, "r²SCAN": -0.01, "PBEsol": -0.01, "LDA": -0.01}, {"member": "3 × (O added as a peroxide) on each face", "note": "Its faces have over 11 μC/cm² of uncancelled charge. A triplet of the film was tried, and didn't converge. The bare film that its change counts from is only metastable, 0.35 J/m² over one that has left the phase, in r²SCAN+rVV10.", "r²SCAN+rVV10": 1.17, "r²SCAN": 1.17, "PBEsol": 1.06, "LDA": 1.06}], "agreement": {"margin": 0.05, "all methods": {"on_each_member's_sign": {"agree": 16, "disagree": 0, "too_close_to_tell": 1}, "on_each_pair's_order": {"agree": 129, "disagree": 0, "too_close_to_tell": 7}}, "r²SCAN against r²SCAN+rVV10": {"on_each_member's_sign": {"agree": 16, "disagree": 0, "too_close_to_tell": 1}, "on_each_pair's_order": {"agree": 132, "disagree": 0, "too_close_to_tell": 4}, "mean_difference": 0.0, "mean_absolute_difference_as_percent_of_the_mean_size": 0.0, "mean_absolute_difference_in_changes_between_members_as_percent_of_their_mean_size": 0.0}, "PBEsol against r²SCAN+rVV10": {"on_each_member's_sign": {"agree": 16, "disagree": 0, "too_close_to_tell": 1}, "on_each_pair's_order": {"agree": 129, "disagree": 0, "too_close_to_tell": 7}, "mean_difference": -0.137, "mean_absolute_difference_as_percent_of_the_mean_size": 9.6, "mean_absolute_difference_in_changes_between_members_as_percent_of_their_mean_size": 8.8}, "LDA against r²SCAN+rVV10": {"on_each_member's_sign": {"agree": 16, "disagree": 0, "too_close_to_tell": 1}, "on_each_pair's_order": {"agree": 130, "disagree": 0, "too_close_to_tell": 6}, "mean_difference": -0.135, "mean_absolute_difference_as_percent_of_the_mean_size": 9.5, "mean_absolute_difference_in_changes_between_members_as_percent_of_their_mean_size": 8.9}}}, {"quantity": "the polar shift in the film's middle, as a percentage of the crystal's", "methods_and_checks": [{"for": ["bare"], "about": "Single points, in VASP unless another code is named, on r²SCAN+rVV10 structures that the learned potential PET-MAD searched, at 0 K with static nuclei. One-shot HSE06 is HSE06's energy and levels on r²SCAN+rVV10's orbitals, without self-consistency. It hasn't been checked against measurements. A search with twice the effort, from another seed, found a lower form, by over 0.02 J/m², in 0 of 40 bare films that keep their phase. The largest gain was 0.00 J/m², or 0% of their mean surface energy. The records give the forms so found, but a film with no such start may have missed as much."}, {"for": ["1 × (H2O taken up) on each face", "2 × (H2O taken up) on each face", "3 × (H2O taken up) on each face", "4 × (H2O taken up) on each face", "5 × (H2O taken up) on each face", "1 × (HF taken up) on each face", "3 × (HF taken up) on each face", "1 × (HCl taken up) on each face", "3 × (HCl taken up) on each face", "1 × (NH3 taken up) on each face", "3 × (NH3 taken up) on each face", "1 × (O replaced by NH) on each face", "3 × (O replaced by NH) on each face"], "about": "Single points, in VASP unless another code is named, on r²SCAN+rVV10 structures that the learned potential PET-MAD searched, at 0 K with static nuclei. One-shot HSE06 is HSE06's energy and levels on r²SCAN+rVV10's orbitals, without self-consistency. It hasn't been checked against measurements. A search with twice the effort, from another seed, found a lower form, by over 0.02 J/m², in 3 of 34 films with an ending or moved ions that keep their phase. The largest gain was 0.09 J/m², or 8% of their mean surface energy. The records give the forms so found, but a film with no such start may have missed as much. With hydrogen on the faces, the levels depend on which of several nearly tied arrangements is lowest. In 33 of our first 94 watered films with several forms, those within 0.1 eV of each other differed by over 0.5 eV in the vacuum's step, and by up to 1.9 eV, or 30% of an ionisation energy."}, {"for": ["1 × (O replaced by 2 F) on each face", "2 × (O replaced by 2 F) on each face", "3 × (O replaced by 2 F) on each face", "1 × (O replaced by 2 Cl) on each face", "1 × (3 O replaced by 2 N) on each face", "1 × (O added as a peroxide) on each face", "3 × (O added as a peroxide) on each face"], "about": "Single points, in VASP unless another code is named, on r²SCAN+rVV10 structures that the learned potential PET-MAD searched, at 0 K with static nuclei. One-shot HSE06 is HSE06's energy and levels on r²SCAN+rVV10's orbitals, without self-consistency. It hasn't been checked against measurements. A search with twice the effort, from another seed, found a lower form, by over 0.02 J/m², in 3 of 34 films with an ending or moved ions that keep their phase. The largest gain was 0.09 J/m², or 8% of their mean surface energy. The records give the forms so found, but a film with no such start may have missed as much."}], "members": [{"member": "bare", "note": "A film that we count as having left this phase is 0.35 J/m² lower in r²SCAN+rVV10. Its faces have over 11 μC/cm² of uncancelled charge. Any faces with which it leaves its phase are passed over, so its faces needn't be those that it has at other thicknesses.", "r²SCAN+rVV10": 39.0}, {"member": "1 × (H2O taken up) on each face", "note": "A film that we count as having left this phase is 0.10 J/m² lower in r²SCAN+rVV10. Its faces have over 11 μC/cm² of uncancelled charge. Any faces with which it leaves its phase are passed over, so its faces needn't be those that it has at other thicknesses. The bare film that its change counts from is only metastable, 0.35 J/m² over one that has left the phase, in r²SCAN+rVV10.", "r²SCAN+rVV10": 61.0}, {"member": "2 × (H2O taken up) on each face", "note": "A film that we count as having left this phase is 0.04 J/m² lower in r²SCAN+rVV10. Its faces have over 11 μC/cm² of uncancelled charge. The bare film that its change counts from is only metastable, 0.35 J/m² over one that has left the phase, in r²SCAN+rVV10.", "r²SCAN+rVV10": 62.0}, {"member": "3 × (H2O taken up) on each face", "note": "Its faces have over 11 μC/cm² of uncancelled charge. The bare film that its change counts from is only metastable, 0.35 J/m² over one that has left the phase, in r²SCAN+rVV10.", "r²SCAN+rVV10": 64.0}, {"member": "4 × (H2O taken up) on each face", "note": "Its faces have over 11 μC/cm² of uncancelled charge. The bare film that its change counts from lies on another cut of the crystal, so that change includes rearranging the film from one cut to the other. The bare film that its change counts from is only metastable, 0.35 J/m² over one that has left the phase, in r²SCAN+rVV10. Some of its molecules are on no cation, and its levels depend on how those are turned, so they aren't compared.", "r²SCAN+rVV10": 65.0}, {"member": "5 × (H2O taken up) on each face", "note": "Its faces have over 11 μC/cm² of uncancelled charge. The bare film that its change counts from is only metastable, 0.35 J/m² over one that has left the phase, in r²SCAN+rVV10. Some of its molecules are on no cation, and its levels depend on how those are turned, so they aren't compared.", "r²SCAN+rVV10": 63.0}, {"member": "1 × (HF taken up) on each face", "note": "A film that we count as having left this phase is 0.10 J/m² lower in r²SCAN+rVV10. Its faces have over 11 μC/cm² of uncancelled charge. Any faces with which it leaves its phase are passed over, so its faces needn't be those that it has at other thicknesses. The bare film that its change counts from is only metastable, 0.35 J/m² over one that has left the phase, in r²SCAN+rVV10.", "r²SCAN+rVV10": 61.0}, {"member": "3 × (HF taken up) on each face", "note": "Its faces have over 11 μC/cm² of uncancelled charge. The bare film that its change counts from is only metastable, 0.35 J/m² over one that has left the phase, in r²SCAN+rVV10.", "r²SCAN+rVV10": 65.0}, {"member": "1 × (HCl taken up) on each face", "note": "A film that we count as having left this phase is 0.11 J/m² lower in r²SCAN+rVV10. Its faces have over 11 μC/cm² of uncancelled charge. Any faces with which it leaves its phase are passed over, so its faces needn't be those that it has at other thicknesses. The bare film that its change counts from is only metastable, 0.35 J/m² over one that has left the phase, in r²SCAN+rVV10.", "r²SCAN+rVV10": 61.0}, {"member": "3 × (HCl taken up) on each face", "note": "A film that we count as having left this phase is 0.05 J/m² lower in r²SCAN+rVV10. Its faces have over 11 μC/cm² of uncancelled charge. The bare film that its change counts from is only metastable, 0.35 J/m² over one that has left the phase, in r²SCAN+rVV10. Some of its molecules are on no cation, and its levels depend on how those are turned, so they aren't compared.", "r²SCAN+rVV10": 56.0}, {"member": "1 × (NH3 taken up) on each face", "note": "A film that we count as having left this phase is 0.28 J/m² lower in r²SCAN+rVV10. Its faces have over 11 μC/cm² of uncancelled charge. Any faces with which it leaves its phase are passed over, so its faces needn't be those that it has at other thicknesses. The bare film that its change counts from is only metastable, 0.35 J/m² over one that has left the phase, in r²SCAN+rVV10.", "r²SCAN+rVV10": 62.0}, {"member": "3 × (NH3 taken up) on each face", "note": "A film that we count as having left this phase is 0.04 J/m² lower in r²SCAN+rVV10. Its faces have over 11 μC/cm² of uncancelled charge. The bare film that its change counts from is only metastable, 0.35 J/m² over one that has left the phase, in r²SCAN+rVV10. Some of its molecules are on no cation, and its levels depend on how those are turned, so they aren't compared.", "r²SCAN+rVV10": 63.0}, {"member": "1 × (O replaced by 2 F) on each face", "note": "A film that we count as having left this phase is 0.07 J/m² lower in r²SCAN+rVV10. Its faces have over 11 μC/cm² of uncancelled charge. The bare film that its change counts from is only metastable, 0.35 J/m² over one that has left the phase, in r²SCAN+rVV10.", "r²SCAN+rVV10": 64.0}, {"member": "2 × (O replaced by 2 F) on each face", "note": "Its faces have over 11 μC/cm² of uncancelled charge. The bare film that its change counts from is only metastable, 0.35 J/m² over one that has left the phase, in r²SCAN+rVV10.", "r²SCAN+rVV10": 62.0}, {"member": "3 × (O replaced by 2 F) on each face", "note": "A film that we count as having left this phase is 0.06 J/m² lower in r²SCAN+rVV10. Its faces have over 11 μC/cm² of uncancelled charge. It lies on another cut of the crystal than the one that breaks the fewest bonds, on which it ended higher or left its phase. Its cut leaves part of a rumpled layer on each face, so each of its layers here joins parts of two. Like films may lie on either cut, and a difference between them can be mainly due to that. The bare film that its change counts from lies on another cut of the crystal, so that change includes rearranging the film from one cut to the other. The bare film that its change counts from is only metastable, 0.35 J/m² over one that has left the phase, in r²SCAN+rVV10.", "r²SCAN+rVV10": 51.0}, {"member": "1 × (O replaced by 2 Cl) on each face", "note": "A film that we count as having left this phase is 0.08 J/m² lower in r²SCAN+rVV10. Its faces have over 11 μC/cm² of uncancelled charge. The bare film that its change counts from is only metastable, 0.35 J/m² over one that has left the phase, in r²SCAN+rVV10.", "r²SCAN+rVV10": 51.0}, {"member": "1 × (O replaced by NH) on each face", "note": "A film that we count as having left this phase is 0.30 J/m² lower in r²SCAN+rVV10. Its faces have over 11 μC/cm² of uncancelled charge. Any faces with which it leaves its phase are passed over, so its faces needn't be those that it has at other thicknesses. The bare film that its change counts from is only metastable, 0.35 J/m² over one that has left the phase, in r²SCAN+rVV10.", "r²SCAN+rVV10": 37.0}, {"member": "3 × (O replaced by NH) on each face", "note": "Its faces have over 11 μC/cm² of uncancelled charge. It may be partway to the tetragonal (P4₂/nmc) phase, whose crystal, turned and evenly strained, fits its middle better than its own does: the atoms are a root-mean-square 0.31 Å off, against 0.33. The bare film that its change counts from lies on another cut of the crystal, so that change includes rearranging the film from one cut to the other. The bare film that its change counts from is only metastable, 0.35 J/m² over one that has left the phase, in r²SCAN+rVV10.", "r²SCAN+rVV10": 45.0}, {"member": "1 × (3 O replaced by 2 N) on each face", "note": "Its faces have over 11 μC/cm² of uncancelled charge. The bare film that its change counts from is only metastable, 0.35 J/m² over one that has left the phase, in r²SCAN+rVV10.", "r²SCAN+rVV10": 64.0}, {"member": "1 × (O added as a peroxide) on each face", "note": "It has left its phase, as it was cut. The bare film that its change counts from is only metastable, 0.35 J/m² over one that has left the phase, in r²SCAN+rVV10."}, {"member": "3 × (O added as a peroxide) on each face", "note": "Its faces have over 11 μC/cm² of uncancelled charge. A triplet of the film was tried, and didn't converge. The bare film that its change counts from is only metastable, 0.35 J/m² over one that has left the phase, in r²SCAN+rVV10.", "r²SCAN+rVV10": 58.0}]}, {"quantity": "the film's energy over the compound's usual crystal, against free H2O at 0 K, in meV per cation", "methods_and_checks": ["Single points, in VASP unless another code is named, on r²SCAN+rVV10 structures that the learned potential PET-MAD searched, at 0 K with static nuclei. One-shot HSE06 is HSE06's energy and levels on r²SCAN+rVV10's orbitals, without self-consistency. r²SCAN+rVV10's adsorption energies of water, with no vibrations, against 10 heats measured on oxides' powders: 39% off on average (our mark is 25%), and 10 are too large in size; the changes between them are 59% off (mark 50%), and 26 of 33 go the right way. This missed our marks. r²SCAN+rVV10's adsorption energies of water and ammonia, with no vibrations, against 6 from thermal desorption off single faces of TiO2 and MgO: 24% off on average (our mark is 25%), and 5 are too large in size; the changes between them are 40% off (mark 50%), and 6 of 6 go the right way. This met our marks. r²SCAN+rVV10's surface energies with water, against 7 measured on powders: 62% off on average (our mark is 25%), and 0 are too large in size; the changes between them are 92% off (mark 50%), and 13 of 17 go the right way. This missed our marks. A search with twice the effort, from another seed, found a lower form, by over 0.02 J/m², in 3 of 34 films with an ending or moved ions that keep their phase. The largest gain was 0.09 J/m², or 8% of their mean surface energy. The records give the forms so found, but a film with no such start may have missed as much."], "members": [{"member": "1 × (H2O taken up) on each face", "note": "A film that we count as having left this phase is 0.10 J/m² lower in r²SCAN+rVV10. Its faces have over 11 μC/cm² of uncancelled charge. Any faces with which it leaves its phase are passed over, so its faces needn't be those that it has at other thicknesses. The bare film that its change counts from is only metastable, 0.35 J/m² over one that has left the phase, in r²SCAN+rVV10.", "r²SCAN+rVV10": 376.8, "r²SCAN": 333.6, "PBEsol": 312.5, "LDA": 324.6, "one-shot HSE06": 319.1}, {"member": "2 × (H2O taken up) on each face", "note": "A film that we count as having left this phase is 0.04 J/m² lower in r²SCAN+rVV10. Its faces have over 11 μC/cm² of uncancelled charge. The bare film that its change counts from is only metastable, 0.35 J/m² over one that has left the phase, in r²SCAN+rVV10.", "r²SCAN+rVV10": 190.0, "r²SCAN": 163.5, "PBEsol": 143.3, "LDA": 111.5, "one-shot HSE06": 168.9}, {"member": "3 × (H2O taken up) on each face", "note": "Its faces have over 11 μC/cm² of uncancelled charge. The bare film that its change counts from is only metastable, 0.35 J/m² over one that has left the phase, in r²SCAN+rVV10.", "r²SCAN+rVV10": 55.2, "r²SCAN": 51.7, "PBEsol": 33.6, "LDA": -59.1, "one-shot HSE06": 86.3}, {"member": "4 × (H2O taken up) on each face", "note": "Its faces have over 11 μC/cm² of uncancelled charge. The bare film that its change counts from lies on another cut of the crystal, so that change includes rearranging the film from one cut to the other. The bare film that its change counts from is only metastable, 0.35 J/m² over one that has left the phase, in r²SCAN+rVV10. Some of its molecules are on no cation, and its levels depend on how those are turned, so they aren't compared.", "r²SCAN+rVV10": -51.9, "r²SCAN": -41.3, "PBEsol": -69.1, "LDA": -201.5, "one-shot HSE06": 7.3}, {"member": "5 × (H2O taken up) on each face", "note": "Its faces have over 11 μC/cm² of uncancelled charge. The bare film that its change counts from is only metastable, 0.35 J/m² over one that has left the phase, in r²SCAN+rVV10. Some of its molecules are on no cation, and its levels depend on how those are turned, so they aren't compared.", "r²SCAN+rVV10": -146.6, "r²SCAN": -122.7, "PBEsol": -165.2, "LDA": -344.3, "one-shot HSE06": -58.2}], "agreement": {"margin": 3.0, "all methods": {"on_each_member's_sign": {"agree": 3, "disagree": 2}, "on_each_pair's_order": {"agree": 10, "disagree": 0}}, "r²SCAN against r²SCAN+rVV10": {"on_each_member's_sign": {"agree": 5, "disagree": 0}, "on_each_pair's_order": {"agree": 10, "disagree": 0}, "mean_difference": -7.74, "mean_absolute_difference_as_percent_of_the_mean_size": 13.1, "mean_absolute_difference_in_changes_between_members_as_percent_of_their_mean_size": 13.3}, "PBEsol against r²SCAN+rVV10": {"on_each_member's_sign": {"agree": 5, "disagree": 0}, "on_each_pair's_order": {"agree": 10, "disagree": 0}, "mean_difference": -33.7, "mean_absolute_difference_as_percent_of_the_mean_size": 20.5, "mean_absolute_difference_in_changes_between_members_as_percent_of_their_mean_size": 9.5}, "LDA against r²SCAN+rVV10": {"on_each_member's_sign": {"agree": 4, "disagree": 1}, "on_each_pair's_order": {"agree": 10, "disagree": 0}, "mean_difference": -118.0, "mean_absolute_difference_as_percent_of_the_mean_size": 72.2, "mean_absolute_difference_in_changes_between_members_as_percent_of_their_mean_size": 28.1}, "one-shot HSE06 against r²SCAN+rVV10": {"on_each_member's_sign": {"agree": 4, "disagree": 1}, "on_each_pair's_order": {"agree": 10, "disagree": 0}, "mean_difference": 20.0, "mean_absolute_difference_as_percent_of_the_mean_size": 31.4, "mean_absolute_difference_in_changes_between_members_as_percent_of_their_mean_size": 28.9}}}, {"quantity": "the energy of the change from the bare film, against free H2O at 0 K, in eV for each (H2O taken up)", "methods_and_checks": ["Single points, in VASP unless another code is named, on r²SCAN+rVV10 structures that the learned potential PET-MAD searched, at 0 K with static nuclei. One-shot HSE06 is HSE06's energy and levels on r²SCAN+rVV10's orbitals, without self-consistency. r²SCAN+rVV10's adsorption energies of water, with no vibrations, against 10 heats measured on oxides' powders: 39% off on average (our mark is 25%), and 10 are too large in size; the changes between them are 59% off (mark 50%), and 26 of 33 go the right way. This missed our marks. r²SCAN+rVV10's adsorption energies of water and ammonia, with no vibrations, against 6 from thermal desorption off single faces of TiO2 and MgO: 24% off on average (our mark is 25%), and 5 are too large in size; the changes between them are 40% off (mark 50%), and 6 of 6 go the right way. This met our marks. r²SCAN+rVV10's surface energies with water, against 7 measured on powders: 62% off on average (our mark is 25%), and 0 are too large in size; the changes between them are 92% off (mark 50%), and 13 of 17 go the right way. This missed our marks. A search with twice the effort, from another seed, found a lower form, by over 0.02 J/m², in 3 of 34 films with an ending or moved ions that keep their phase. The largest gain was 0.09 J/m², or 8% of their mean surface energy. The records give the forms so found, but a film with no such start may have missed as much."], "members": [{"member": "1 × (H2O taken up) on each face", "note": "A film that we count as having left this phase is 0.10 J/m² lower in r²SCAN+rVV10. Its faces have over 11 μC/cm² of uncancelled charge. Any faces with which it leaves its phase are passed over, so its faces needn't be those that it has at other thicknesses. The bare film that its change counts from is only metastable, 0.35 J/m² over one that has left the phase, in r²SCAN+rVV10.", "r²SCAN+rVV10": -2.055, "r²SCAN": -1.926, "PBEsol": -1.807, "LDA": -2.143, "one-shot HSE06": -1.802}, {"member": "2 × (H2O taken up) on each face", "note": "A film that we count as having left this phase is 0.04 J/m² lower in r²SCAN+rVV10. Its faces have over 11 μC/cm² of uncancelled charge. The bare film that its change counts from is only metastable, 0.35 J/m² over one that has left the phase, in r²SCAN+rVV10.", "r²SCAN+rVV10": -1.775, "r²SCAN": -1.644, "PBEsol": -1.58, "LDA": -1.924, "one-shot HSE06": -1.502}, {"member": "3 × (H2O taken up) on each face", "note": "Its faces have over 11 μC/cm² of uncancelled charge. The bare film that its change counts from is only metastable, 0.35 J/m² over one that has left the phase, in r²SCAN+rVV10.", "r²SCAN+rVV10": -1.543, "r²SCAN": -1.394, "PBEsol": -1.346, "LDA": -1.738, "one-shot HSE06": -1.222}, {"member": "4 × (H2O taken up) on each face", "note": "Its faces have over 11 μC/cm² of uncancelled charge. The bare film that its change counts from lies on another cut of the crystal, so that change includes rearranging the film from one cut to the other. The bare film that its change counts from is only metastable, 0.35 J/m² over one that has left the phase, in r²SCAN+rVV10. Some of its molecules are on no cation, and its levels depend on how those are turned, so they aren't compared.", "r²SCAN+rVV10": -1.371, "r²SCAN": -1.231, "PBEsol": -1.215, "LDA": -1.588, "one-shot HSE06": -1.074}, {"member": "5 × (H2O taken up) on each face", "note": "Its faces have over 11 μC/cm² of uncancelled charge. The bare film that its change counts from is only metastable, 0.35 J/m² over one that has left the phase, in r²SCAN+rVV10. Some of its molecules are on no cation, and its levels depend on how those are turned, so they aren't compared.", "r²SCAN+rVV10": -1.248, "r²SCAN": -1.115, "PBEsol": -1.126, "LDA": -1.499, "one-shot HSE06": -0.964}], "agreement": {"margin": 0.03, "all methods": {"on_each_member's_sign": {"agree": 5, "disagree": 0}, "on_each_pair's_order": {"agree": 10, "disagree": 0}}, "r²SCAN against r²SCAN+rVV10": {"on_each_member's_sign": {"agree": 5, "disagree": 0}, "on_each_pair's_order": {"agree": 10, "disagree": 0}, "mean_difference": 0.136, "mean_absolute_difference_as_percent_of_the_mean_size": 8.5, "mean_absolute_difference_in_changes_between_members_as_percent_of_their_mean_size": 2.4}, "PBEsol against r²SCAN+rVV10": {"on_each_member's_sign": {"agree": 5, "disagree": 0}, "on_each_pair's_order": {"agree": 10, "disagree": 0}, "mean_difference": 0.184, "mean_absolute_difference_as_percent_of_the_mean_size": 11.5, "mean_absolute_difference_in_changes_between_members_as_percent_of_their_mean_size": 14.5}, "LDA against r²SCAN+rVV10": {"on_each_member's_sign": {"agree": 5, "disagree": 0}, "on_each_pair's_order": {"agree": 10, "disagree": 0}, "mean_difference": -0.18, "mean_absolute_difference_as_percent_of_the_mean_size": 11.3, "mean_absolute_difference_in_changes_between_members_as_percent_of_their_mean_size": 19.5}, "one-shot HSE06 against r²SCAN+rVV10": {"on_each_member's_sign": {"agree": 5, "disagree": 0}, "on_each_pair's_order": {"agree": 10, "disagree": 0}, "mean_difference": 0.286, "mean_absolute_difference_as_percent_of_the_mean_size": 17.9, "mean_absolute_difference_in_changes_between_members_as_percent_of_their_mean_size": 7.9}}}, {"quantity": "the film's energy over the compound's usual crystal, against free HF at 0 K, in meV per cation", "methods_and_checks": ["Single points, in VASP unless another code is named, on r²SCAN+rVV10 structures that the learned potential PET-MAD searched, at 0 K with static nuclei. One-shot HSE06 is HSE06's energy and levels on r²SCAN+rVV10's orbitals, without self-consistency. It hasn't been checked against measurements. A search with twice the effort, from another seed, found a lower form, by over 0.02 J/m², in 3 of 34 films with an ending or moved ions that keep their phase. The largest gain was 0.09 J/m², or 8% of their mean surface energy. The records give the forms so found, but a film with no such start may have missed as much."], "members": [{"member": "1 × (HF taken up) on each face", "note": "A film that we count as having left this phase is 0.10 J/m² lower in r²SCAN+rVV10. Its faces have over 11 μC/cm² of uncancelled charge. Any faces with which it leaves its phase are passed over, so its faces needn't be those that it has at other thicknesses. The bare film that its change counts from is only metastable, 0.35 J/m² over one that has left the phase, in r²SCAN+rVV10.", "r²SCAN+rVV10": 303.8, "r²SCAN": 256.3, "PBEsol": 242.0, "LDA": 261.5, "one-shot HSE06": 241.9}, {"member": "3 × (HF taken up) on each face", "note": "Its faces have over 11 μC/cm² of uncancelled charge. The bare film that its change counts from is only metastable, 0.35 J/m² over one that has left the phase, in r²SCAN+rVV10.", "r²SCAN+rVV10": -159.5, "r²SCAN": -177.3, "PBEsol": -156.4, "LDA": -228.5, "one-shot HSE06": -142.5}], "agreement": {"margin": 3.0, "all methods": {"on_each_member's_sign": {"agree": 2, "disagree": 0}, "on_each_pair's_order": {"agree": 1, "disagree": 0}}, "r²SCAN against r²SCAN+rVV10": {"on_each_member's_sign": {"agree": 2, "disagree": 0}, "on_each_pair's_order": {"agree": 1, "disagree": 0}, "mean_difference": -32.7, "mean_absolute_difference_as_percent_of_the_mean_size": 14.1, "mean_absolute_difference_in_changes_between_members_as_percent_of_their_mean_size": 6.4}, "PBEsol against r²SCAN+rVV10": {"on_each_member's_sign": {"agree": 2, "disagree": 0}, "on_each_pair's_order": {"agree": 1, "disagree": 0}, "mean_difference": -29.4, "mean_absolute_difference_as_percent_of_the_mean_size": 14.0, "mean_absolute_difference_in_changes_between_members_as_percent_of_their_mean_size": 14.0}, "LDA against r²SCAN+rVV10": {"on_each_member's_sign": {"agree": 2, "disagree": 0}, "on_each_pair's_order": {"agree": 1, "disagree": 0}, "mean_difference": -55.7, "mean_absolute_difference_as_percent_of_the_mean_size": 24.0, "mean_absolute_difference_in_changes_between_members_as_percent_of_their_mean_size": 5.8}, "one-shot HSE06 against r²SCAN+rVV10": {"on_each_member's_sign": {"agree": 2, "disagree": 0}, "on_each_pair's_order": {"agree": 1, "disagree": 0}, "mean_difference": -22.5, "mean_absolute_difference_as_percent_of_the_mean_size": 17.0, "mean_absolute_difference_in_changes_between_members_as_percent_of_their_mean_size": 17.0}}}, {"quantity": "the energy of the change from the bare film, against free HF at 0 K, in eV for each (HF taken up)", "methods_and_checks": ["Single points, in VASP unless another code is named, on r²SCAN+rVV10 structures that the learned potential PET-MAD searched, at 0 K with static nuclei. One-shot HSE06 is HSE06's energy and levels on r²SCAN+rVV10's orbitals, without self-consistency. It hasn't been checked against measurements. A search with twice the effort, from another seed, found a lower form, by over 0.02 J/m², in 3 of 34 films with an ending or moved ions that keep their phase. The largest gain was 0.09 J/m², or 8% of their mean surface energy. The records give the forms so found, but a film with no such start may have missed as much."], "members": [{"member": "1 × (HF taken up) on each face", "note": "A film that we count as having left this phase is 0.10 J/m² lower in r²SCAN+rVV10. Its faces have over 11 μC/cm² of uncancelled charge. Any faces with which it leaves its phase are passed over, so its faces needn't be those that it has at other thicknesses. The bare film that its change counts from is only metastable, 0.35 J/m² over one that has left the phase, in r²SCAN+rVV10.", "r²SCAN+rVV10": -2.639, "r²SCAN": -2.544, "PBEsol": -2.371, "LDA": -2.648, "one-shot HSE06": -2.42}, {"member": "3 × (HF taken up) on each face", "note": "Its faces have over 11 μC/cm² of uncancelled charge. The bare film that its change counts from is only metastable, 0.35 J/m² over one that has left the phase, in r²SCAN+rVV10.", "r²SCAN+rVV10": -2.115, "r²SCAN": -2.005, "PBEsol": -1.853, "LDA": -2.189, "one-shot HSE06": -1.832}], "agreement": {"margin": 0.03, "all methods": {"on_each_member's_sign": {"agree": 2, "disagree": 0}, "on_each_pair's_order": {"agree": 1, "disagree": 0}}, "r²SCAN against r²SCAN+rVV10": {"on_each_member's_sign": {"agree": 2, "disagree": 0}, "on_each_pair's_order": {"agree": 1, "disagree": 0}, "mean_difference": 0.103, "mean_absolute_difference_as_percent_of_the_mean_size": 4.3, "mean_absolute_difference_in_changes_between_members_as_percent_of_their_mean_size": 2.9}, "PBEsol against r²SCAN+rVV10": {"on_each_member's_sign": {"agree": 2, "disagree": 0}, "on_each_pair's_order": {"agree": 1, "disagree": 0}, "mean_difference": 0.265, "mean_absolute_difference_as_percent_of_the_mean_size": 11.1, "mean_absolute_difference_in_changes_between_members_as_percent_of_their_mean_size": 1.1}, "LDA against r²SCAN+rVV10": {"on_each_member's_sign": {"agree": 2, "disagree": 0}, "on_each_pair's_order": {"agree": 1, "disagree": 0}, "mean_difference": -0.0415, "mean_absolute_difference_as_percent_of_the_mean_size": 1.7, "mean_absolute_difference_in_changes_between_members_as_percent_of_their_mean_size": 12.4}, "one-shot HSE06 against r²SCAN+rVV10": {"on_each_member's_sign": {"agree": 2, "disagree": 0}, "on_each_pair's_order": {"agree": 1, "disagree": 0}, "mean_difference": 0.251, "mean_absolute_difference_as_percent_of_the_mean_size": 10.6, "mean_absolute_difference_in_changes_between_members_as_percent_of_their_mean_size": 12.2}}}, {"quantity": "the film's energy over the compound's usual crystal, against free HCl at 0 K, in meV per cation", "methods_and_checks": ["Single points, in VASP unless another code is named, on r²SCAN+rVV10 structures that the learned potential PET-MAD searched, at 0 K with static nuclei. One-shot HSE06 is HSE06's energy and levels on r²SCAN+rVV10's orbitals, without self-consistency. It hasn't been checked against measurements. A search with twice the effort, from another seed, found a lower form, by over 0.02 J/m², in 3 of 34 films with an ending or moved ions that keep their phase. The largest gain was 0.09 J/m², or 8% of their mean surface energy. The records give the forms so found, but a film with no such start may have missed as much."], "members": [{"member": "1 × (HCl taken up) on each face", "note": "A film that we count as having left this phase is 0.11 J/m² lower in r²SCAN+rVV10. Its faces have over 11 μC/cm² of uncancelled charge. Any faces with which it leaves its phase are passed over, so its faces needn't be those that it has at other thicknesses. The bare film that its change counts from is only metastable, 0.35 J/m² over one that has left the phase, in r²SCAN+rVV10.", "r²SCAN+rVV10": 322.9, "r²SCAN": 283.8, "PBEsol": 267.6, "LDA": 284.7, "one-shot HSE06": 265.8}, {"member": "3 × (HCl taken up) on each face", "note": "A film that we count as having left this phase is 0.05 J/m² lower in r²SCAN+rVV10. Its faces have over 11 μC/cm² of uncancelled charge. The bare film that its change counts from is only metastable, 0.35 J/m² over one that has left the phase, in r²SCAN+rVV10. Some of its molecules are on no cation, and its levels depend on how those are turned, so they aren't compared.", "r²SCAN+rVV10": 20.2, "r²SCAN": 35.4, "PBEsol": 12.2, "LDA": -69.0, "one-shot HSE06": 61.3}], "agreement": {"margin": 3.0, "all methods": {"on_each_member's_sign": {"agree": 1, "disagree": 1}, "on_each_pair's_order": {"agree": 1, "disagree": 0}}, "r²SCAN against r²SCAN+rVV10": {"on_each_member's_sign": {"agree": 2, "disagree": 0}, "on_each_pair's_order": {"agree": 1, "disagree": 0}, "mean_difference": -11.9, "mean_absolute_difference_as_percent_of_the_mean_size": 15.8, "mean_absolute_difference_in_changes_between_members_as_percent_of_their_mean_size": 17.9}, "PBEsol against r²SCAN+rVV10": {"on_each_member's_sign": {"agree": 2, "disagree": 0}, "on_each_pair's_order": {"agree": 1, "disagree": 0}, "mean_difference": -31.6, "mean_absolute_difference_as_percent_of_the_mean_size": 18.4, "mean_absolute_difference_in_changes_between_members_as_percent_of_their_mean_size": 15.6}, "LDA against r²SCAN+rVV10": {"on_each_member's_sign": {"agree": 1, "disagree": 1}, "on_each_pair's_order": {"agree": 1, "disagree": 0}, "mean_difference": -63.7, "mean_absolute_difference_as_percent_of_the_mean_size": 37.1, "mean_absolute_difference_in_changes_between_members_as_percent_of_their_mean_size": 16.8}, "one-shot HSE06 against r²SCAN+rVV10": {"on_each_member's_sign": {"agree": 2, "disagree": 0}, "on_each_pair's_order": {"agree": 1, "disagree": 0}, "mean_difference": -8.0, "mean_absolute_difference_as_percent_of_the_mean_size": 28.6, "mean_absolute_difference_in_changes_between_members_as_percent_of_their_mean_size": 32.4}}}, {"quantity": "the energy of the change from the bare film, against free HCl at 0 K, in eV for each (HCl taken up)", "methods_and_checks": ["Single points, in VASP unless another code is named, on r²SCAN+rVV10 structures that the learned potential PET-MAD searched, at 0 K with static nuclei. One-shot HSE06 is HSE06's energy and levels on r²SCAN+rVV10's orbitals, without self-consistency. It hasn't been checked against measurements. A search with twice the effort, from another seed, found a lower form, by over 0.02 J/m², in 3 of 34 films with an ending or moved ions that keep their phase. The largest gain was 0.09 J/m², or 8% of their mean surface energy. The records give the forms so found, but a film with no such start may have missed as much."], "members": [{"member": "1 × (HCl taken up) on each face", "note": "A film that we count as having left this phase is 0.11 J/m² lower in r²SCAN+rVV10. Its faces have over 11 μC/cm² of uncancelled charge. Any faces with which it leaves its phase are passed over, so its faces needn't be those that it has at other thicknesses. The bare film that its change counts from is only metastable, 0.35 J/m² over one that has left the phase, in r²SCAN+rVV10.", "r²SCAN+rVV10": -2.486, "r²SCAN": -2.324, "PBEsol": -2.166, "LDA": -2.462, "one-shot HSE06": -2.229}, {"member": "3 × (HCl taken up) on each face", "note": "A film that we count as having left this phase is 0.05 J/m² lower in r²SCAN+rVV10. Its faces have over 11 μC/cm² of uncancelled charge. The bare film that its change counts from is only metastable, 0.35 J/m² over one that has left the phase, in r²SCAN+rVV10. Some of its molecules are on no cation, and its levels depend on how those are turned, so they aren't compared.", "r²SCAN+rVV10": -1.636, "r²SCAN": -1.437, "PBEsol": -1.403, "LDA": -1.764, "one-shot HSE06": -1.288}], "agreement": {"margin": 0.03, "all methods": {"on_each_member's_sign": {"agree": 2, "disagree": 0}, "on_each_pair's_order": {"agree": 1, "disagree": 0}}, "r²SCAN against r²SCAN+rVV10": {"on_each_member's_sign": {"agree": 2, "disagree": 0}, "on_each_pair's_order": {"agree": 1, "disagree": 0}, "mean_difference": 0.181, "mean_absolute_difference_as_percent_of_the_mean_size": 8.8, "mean_absolute_difference_in_changes_between_members_as_percent_of_their_mean_size": 4.4}, "PBEsol against r²SCAN+rVV10": {"on_each_member's_sign": {"agree": 2, "disagree": 0}, "on_each_pair's_order": {"agree": 1, "disagree": 0}, "mean_difference": 0.277, "mean_absolute_difference_as_percent_of_the_mean_size": 13.4, "mean_absolute_difference_in_changes_between_members_as_percent_of_their_mean_size": 10.2}, "LDA against r²SCAN+rVV10": {"on_each_member's_sign": {"agree": 2, "disagree": 0}, "on_each_pair's_order": {"agree": 1, "disagree": 0}, "mean_difference": -0.052, "mean_absolute_difference_as_percent_of_the_mean_size": 3.7, "mean_absolute_difference_in_changes_between_members_as_percent_of_their_mean_size": 17.9}, "one-shot HSE06 against r²SCAN+rVV10": {"on_each_member's_sign": {"agree": 2, "disagree": 0}, "on_each_pair's_order": {"agree": 1, "disagree": 0}, "mean_difference": 0.302, "mean_absolute_difference_as_percent_of_the_mean_size": 14.7, "mean_absolute_difference_in_changes_between_members_as_percent_of_their_mean_size": 10.7}}}, {"quantity": "the film's energy over the compound's usual crystal, against free NH3 at 0 K, in meV per cation", "methods_and_checks": ["Single points, in VASP unless another code is named, on r²SCAN+rVV10 structures that the learned potential PET-MAD searched, at 0 K with static nuclei. One-shot HSE06 is HSE06's energy and levels on r²SCAN+rVV10's orbitals, without self-consistency. r²SCAN+rVV10's adsorption energies of water, with no vibrations, against 10 heats measured on oxides' powders: 39% off on average (our mark is 25%), and 10 are too large in size; the changes between them are 59% off (mark 50%), and 26 of 33 go the right way. This missed our marks. r²SCAN+rVV10's adsorption energies of water and ammonia, with no vibrations, against 6 from thermal desorption off single faces of TiO2 and MgO: 24% off on average (our mark is 25%), and 5 are too large in size; the changes between them are 40% off (mark 50%), and 6 of 6 go the right way. This met our marks. r²SCAN+rVV10's surface energies with water, against 7 measured on powders: 62% off on average (our mark is 25%), and 0 are too large in size; the changes between them are 92% off (mark 50%), and 13 of 17 go the right way. This missed our marks. A search with twice the effort, from another seed, found a lower form, by over 0.02 J/m², in 3 of 34 films with an ending or moved ions that keep their phase. The largest gain was 0.09 J/m², or 8% of their mean surface energy. The records give the forms so found, but a film with no such start may have missed as much."], "members": [{"member": "1 × (NH3 taken up) on each face", "note": "A film that we count as having left this phase is 0.28 J/m² lower in r²SCAN+rVV10. Its faces have over 11 μC/cm² of uncancelled charge. Any faces with which it leaves its phase are passed over, so its faces needn't be those that it has at other thicknesses. The bare film that its change counts from is only metastable, 0.35 J/m² over one that has left the phase, in r²SCAN+rVV10.", "r²SCAN+rVV10": 456.7, "r²SCAN": 416.8, "PBEsol": 388.8, "LDA": 400.1, "one-shot HSE06": 399.0}, {"member": "3 × (NH3 taken up) on each face", "note": "A film that we count as having left this phase is 0.04 J/m² lower in r²SCAN+rVV10. Its faces have over 11 μC/cm² of uncancelled charge. The bare film that its change counts from is only metastable, 0.35 J/m² over one that has left the phase, in r²SCAN+rVV10. Some of its molecules are on no cation, and its levels depend on how those are turned, so they aren't compared.", "r²SCAN+rVV10": 204.8, "r²SCAN": 208.6, "PBEsol": 173.3, "LDA": 94.2, "one-shot HSE06": 230.2}], "agreement": {"margin": 3.0, "all methods": {"on_each_member's_sign": {"agree": 2, "disagree": 0}, "on_each_pair's_order": {"agree": 1, "disagree": 0}}, "r²SCAN against r²SCAN+rVV10": {"on_each_member's_sign": {"agree": 2, "disagree": 0}, "on_each_pair's_order": {"agree": 1, "disagree": 0}, "mean_difference": -18.0, "mean_absolute_difference_as_percent_of_the_mean_size": 6.6, "mean_absolute_difference_in_changes_between_members_as_percent_of_their_mean_size": 17.3}, "PBEsol against r²SCAN+rVV10": {"on_each_member's_sign": {"agree": 2, "disagree": 0}, "on_each_pair's_order": {"agree": 1, "disagree": 0}, "mean_difference": -49.7, "mean_absolute_difference_as_percent_of_the_mean_size": 15.0, "mean_absolute_difference_in_changes_between_members_as_percent_of_their_mean_size": 14.5}, "LDA against r²SCAN+rVV10": {"on_each_member's_sign": {"agree": 2, "disagree": 0}, "on_each_pair's_order": {"agree": 1, "disagree": 0}, "mean_difference": -83.6, "mean_absolute_difference_as_percent_of_the_mean_size": 25.3, "mean_absolute_difference_in_changes_between_members_as_percent_of_their_mean_size": 21.4}, "one-shot HSE06 against r²SCAN+rVV10": {"on_each_member's_sign": {"agree": 2, "disagree": 0}, "on_each_pair's_order": {"agree": 1, "disagree": 0}, "mean_difference": -16.2, "mean_absolute_difference_as_percent_of_the_mean_size": 12.6, "mean_absolute_difference_in_changes_between_members_as_percent_of_their_mean_size": 33.0}}}, {"quantity": "the energy of the change from the bare film, against free NH3 at 0 K, in eV for each (NH3 taken up)", "methods_and_checks": ["Single points, in VASP unless another code is named, on r²SCAN+rVV10 structures that the learned potential PET-MAD searched, at 0 K with static nuclei. One-shot HSE06 is HSE06's energy and levels on r²SCAN+rVV10's orbitals, without self-consistency. r²SCAN+rVV10's adsorption energies of water, with no vibrations, against 10 heats measured on oxides' powders: 39% off on average (our mark is 25%), and 10 are too large in size; the changes between them are 59% off (mark 50%), and 26 of 33 go the right way. This missed our marks. r²SCAN+rVV10's adsorption energies of water and ammonia, with no vibrations, against 6 from thermal desorption off single faces of TiO2 and MgO: 24% off on average (our mark is 25%), and 5 are too large in size; the changes between them are 40% off (mark 50%), and 6 of 6 go the right way. This met our marks. r²SCAN+rVV10's surface energies with water, against 7 measured on powders: 62% off on average (our mark is 25%), and 0 are too large in size; the changes between them are 92% off (mark 50%), and 13 of 17 go the right way. This missed our marks. A search with twice the effort, from another seed, found a lower form, by over 0.02 J/m², in 3 of 34 films with an ending or moved ions that keep their phase. The largest gain was 0.09 J/m², or 8% of their mean surface energy. The records give the forms so found, but a film with no such start may have missed as much."], "members": [{"member": "1 × (NH3 taken up) on each face", "note": "A film that we count as having left this phase is 0.28 J/m² lower in r²SCAN+rVV10. Its faces have over 11 μC/cm² of uncancelled charge. Any faces with which it leaves its phase are passed over, so its faces needn't be those that it has at other thicknesses. The bare film that its change counts from is only metastable, 0.35 J/m² over one that has left the phase, in r²SCAN+rVV10.", "r²SCAN+rVV10": -1.416, "r²SCAN": -1.26, "PBEsol": -1.196, "LDA": -1.539, "one-shot HSE06": -1.163}, {"member": "3 × (NH3 taken up) on each face", "note": "A film that we count as having left this phase is 0.04 J/m² lower in r²SCAN+rVV10. Its faces have over 11 μC/cm² of uncancelled charge. The bare film that its change counts from is only metastable, 0.35 J/m² over one that has left the phase, in r²SCAN+rVV10. Some of its molecules are on no cation, and its levels depend on how those are turned, so they aren't compared.", "r²SCAN+rVV10": -1.144, "r²SCAN": -0.975, "PBEsol": -0.973, "LDA": -1.329, "one-shot HSE06": -0.838}], "agreement": {"margin": 0.03, "all methods": {"on_each_member's_sign": {"agree": 2, "disagree": 0}, "on_each_pair's_order": {"agree": 1, "disagree": 0}}, "r²SCAN against r²SCAN+rVV10": {"on_each_member's_sign": {"agree": 2, "disagree": 0}, "on_each_pair's_order": {"agree": 1, "disagree": 0}, "mean_difference": 0.162, "mean_absolute_difference_as_percent_of_the_mean_size": 12.7, "mean_absolute_difference_in_changes_between_members_as_percent_of_their_mean_size": 4.8}, "PBEsol against r²SCAN+rVV10": {"on_each_member's_sign": {"agree": 2, "disagree": 0}, "on_each_pair's_order": {"agree": 1, "disagree": 0}, "mean_difference": 0.195, "mean_absolute_difference_as_percent_of_the_mean_size": 15.3, "mean_absolute_difference_in_changes_between_members_as_percent_of_their_mean_size": 18.0}, "LDA against r²SCAN+rVV10": {"on_each_member's_sign": {"agree": 2, "disagree": 0}, "on_each_pair's_order": {"agree": 1, "disagree": 0}, "mean_difference": -0.154, "mean_absolute_difference_as_percent_of_the_mean_size": 12.0, "mean_absolute_difference_in_changes_between_members_as_percent_of_their_mean_size": 22.8}, "one-shot HSE06 against r²SCAN+rVV10": {"on_each_member's_sign": {"agree": 2, "disagree": 0}, "on_each_pair's_order": {"agree": 1, "disagree": 0}, "mean_difference": 0.279, "mean_absolute_difference_as_percent_of_the_mean_size": 21.8, "mean_absolute_difference_in_changes_between_members_as_percent_of_their_mean_size": 19.5}}}, {"quantity": "the film's energy over the compound's usual crystal, against free HF and H2O at 0 K, in meV per cation", "methods_and_checks": ["Single points, in VASP unless another code is named, on r²SCAN+rVV10 structures that the learned potential PET-MAD searched, at 0 K with static nuclei. One-shot HSE06 is HSE06's energy and levels on r²SCAN+rVV10's orbitals, without self-consistency. It hasn't been checked against measurements. A search with twice the effort, from another seed, found a lower form, by over 0.02 J/m², in 3 of 34 films with an ending or moved ions that keep their phase. The largest gain was 0.09 J/m², or 8% of their mean surface energy. The records give the forms so found, but a film with no such start may have missed as much."], "members": [{"member": "1 × (O replaced by 2 F) on each face", "note": "A film that we count as having left this phase is 0.07 J/m² lower in r²SCAN+rVV10. Its faces have over 11 μC/cm² of uncancelled charge. The bare film that its change counts from is only metastable, 0.35 J/m² over one that has left the phase, in r²SCAN+rVV10.", "r²SCAN+rVV10": 261.0, "r²SCAN": 208.3, "PBEsol": 205.2, "LDA": 231.1, "one-shot HSE06": 195.3}, {"member": "2 × (O replaced by 2 F) on each face", "note": "Its faces have over 11 μC/cm² of uncancelled charge. The bare film that its change counts from is only metastable, 0.35 J/m² over one that has left the phase, in r²SCAN+rVV10.", "r²SCAN+rVV10": 5.2, "r²SCAN": -39.9, "PBEsol": -14.1, "LDA": -18.4, "one-shot HSE06": -29.0}, {"member": "3 × (O replaced by 2 F) on each face", "note": "A film that we count as having left this phase is 0.06 J/m² lower in r²SCAN+rVV10. Its faces have over 11 μC/cm² of uncancelled charge. It lies on another cut of the crystal than the one that breaks the fewest bonds, on which it ended higher or left its phase. Its cut leaves part of a rumpled layer on each face, so each of its layers here joins parts of two. Like films may lie on either cut, and a difference between them can be mainly due to that. The bare film that its change counts from lies on another cut of the crystal, so that change includes rearranging the film from one cut to the other. The bare film that its change counts from is only metastable, 0.35 J/m² over one that has left the phase, in r²SCAN+rVV10.", "r²SCAN+rVV10": -188.8, "r²SCAN": -229.0, "PBEsol": -168.3, "LDA": -203.7, "one-shot HSE06": -191.5}], "agreement": {"margin": 3.0, "all methods": {"on_each_member's_sign": {"agree": 2, "disagree": 1}, "on_each_pair's_order": {"agree": 3, "disagree": 0}}, "r²SCAN against r²SCAN+rVV10": {"on_each_member's_sign": {"agree": 2, "disagree": 1}, "on_each_pair's_order": {"agree": 3, "disagree": 0}, "mean_difference": -46.0, "mean_absolute_difference_as_percent_of_the_mean_size": 30.3, "mean_absolute_difference_in_changes_between_members_as_percent_of_their_mean_size": 2.8}, "PBEsol against r²SCAN+rVV10": {"on_each_member's_sign": {"agree": 2, "disagree": 1}, "on_each_pair's_order": {"agree": 3, "disagree": 0}, "mean_difference": -18.2, "mean_absolute_difference_as_percent_of_the_mean_size": 21.0, "mean_absolute_difference_in_changes_between_members_as_percent_of_their_mean_size": 17.0}, "LDA against r²SCAN+rVV10": {"on_each_member's_sign": {"agree": 2, "disagree": 1}, "on_each_pair's_order": {"agree": 3, "disagree": 0}, "mean_difference": -22.8, "mean_absolute_difference_as_percent_of_the_mean_size": 15.0, "mean_absolute_difference_in_changes_between_members_as_percent_of_their_mean_size": 3.3}, "one-shot HSE06 against r²SCAN+rVV10": {"on_each_member's_sign": {"agree": 2, "disagree": 1}, "on_each_pair's_order": {"agree": 3, "disagree": 0}, "mean_difference": -34.2, "mean_absolute_difference_as_percent_of_the_mean_size": 22.5, "mean_absolute_difference_in_changes_between_members_as_percent_of_their_mean_size": 14.0}}}, {"quantity": "the energy of the change from the bare film, against free HF and H2O at 0 K, in eV for each (O replaced by 2 F)", "methods_and_checks": ["Single points, in VASP unless another code is named, on r²SCAN+rVV10 structures that the learned potential PET-MAD searched, at 0 K with static nuclei. One-shot HSE06 is HSE06's energy and levels on r²SCAN+rVV10's orbitals, without self-consistency. It hasn't been checked against measurements. A search with twice the effort, from another seed, found a lower form, by over 0.02 J/m², in 3 of 34 films with an ending or moved ions that keep their phase. The largest gain was 0.09 J/m², or 8% of their mean surface energy. The records give the forms so found, but a film with no such start may have missed as much."], "members": [{"member": "1 × (O replaced by 2 F) on each face", "note": "A film that we count as having left this phase is 0.07 J/m² lower in r²SCAN+rVV10. Its faces have over 11 μC/cm² of uncancelled charge. The bare film that its change counts from is only metastable, 0.35 J/m² over one that has left the phase, in r²SCAN+rVV10.", "r²SCAN+rVV10": -2.982, "r²SCAN": -2.929, "PBEsol": -2.665, "LDA": -2.891, "one-shot HSE06": -2.792}, {"member": "2 × (O replaced by 2 F) on each face", "note": "Its faces have over 11 μC/cm² of uncancelled charge. The bare film that its change counts from is only metastable, 0.35 J/m² over one that has left the phase, in r²SCAN+rVV10.", "r²SCAN+rVV10": -2.514, "r²SCAN": -2.457, "PBEsol": -2.21, "LDA": -2.444, "one-shot HSE06": -2.294}, {"member": "3 × (O replaced by 2 F) on each face", "note": "A film that we count as having left this phase is 0.06 J/m² lower in r²SCAN+rVV10. Its faces have over 11 μC/cm² of uncancelled charge. It lies on another cut of the crystal than the one that breaks the fewest bonds, on which it ended higher or left its phase. Its cut leaves part of a rumpled layer on each face, so each of its layers here joins parts of two. Like films may lie on either cut, and a difference between them can be mainly due to that. The bare film that its change counts from lies on another cut of the crystal, so that change includes rearranging the film from one cut to the other. The bare film that its change counts from is only metastable, 0.35 J/m² over one that has left the phase, in r²SCAN+rVV10.", "r²SCAN+rVV10": -2.193, "r²SCAN": -2.142, "PBEsol": -1.884, "LDA": -2.123, "one-shot HSE06": -1.962}], "agreement": {"margin": 0.03, "all methods": {"on_each_member's_sign": {"agree": 3, "disagree": 0}, "on_each_pair's_order": {"agree": 3, "disagree": 0}}, "r²SCAN against r²SCAN+rVV10": {"on_each_member's_sign": {"agree": 3, "disagree": 0}, "on_each_pair's_order": {"agree": 3, "disagree": 0}, "mean_difference": 0.0537, "mean_absolute_difference_as_percent_of_the_mean_size": 2.1, "mean_absolute_difference_in_changes_between_members_as_percent_of_their_mean_size": 0.8}, "PBEsol against r²SCAN+rVV10": {"on_each_member's_sign": {"agree": 3, "disagree": 0}, "on_each_pair's_order": {"agree": 3, "disagree": 0}, "mean_difference": 0.31, "mean_absolute_difference_as_percent_of_the_mean_size": 12.1, "mean_absolute_difference_in_changes_between_members_as_percent_of_their_mean_size": 1.6}, "LDA against r²SCAN+rVV10": {"on_each_member's_sign": {"agree": 3, "disagree": 0}, "on_each_pair's_order": {"agree": 3, "disagree": 0}, "mean_difference": 0.077, "mean_absolute_difference_as_percent_of_the_mean_size": 3.0, "mean_absolute_difference_in_changes_between_members_as_percent_of_their_mean_size": 2.7}, "one-shot HSE06 against r²SCAN+rVV10": {"on_each_member's_sign": {"agree": 3, "disagree": 0}, "on_each_pair's_order": {"agree": 3, "disagree": 0}, "mean_difference": 0.214, "mean_absolute_difference_as_percent_of_the_mean_size": 8.3, "mean_absolute_difference_in_changes_between_members_as_percent_of_their_mean_size": 5.2}}}, {"quantity": "the film's energy over the compound's usual crystal, against free NH3 and H2O at 0 K, in meV per cation", "methods_and_checks": ["Single points, in VASP unless another code is named, on r²SCAN+rVV10 structures that the learned potential PET-MAD searched, at 0 K with static nuclei. One-shot HSE06 is HSE06's energy and levels on r²SCAN+rVV10's orbitals, without self-consistency. It hasn't been checked against measurements. A search with twice the effort, from another seed, found a lower form, by over 0.02 J/m², in 3 of 34 films with an ending or moved ions that keep their phase. The largest gain was 0.09 J/m², or 8% of their mean surface energy. The records give the forms so found, but a film with no such start may have missed as much."], "members": [{"member": "1 × (O replaced by NH) on each face", "note": "A film that we count as having left this phase is 0.30 J/m² lower in r²SCAN+rVV10. Its faces have over 11 μC/cm² of uncancelled charge. Any faces with which it leaves its phase are passed over, so its faces needn't be those that it has at other thicknesses. The bare film that its change counts from is only metastable, 0.35 J/m² over one that has left the phase, in r²SCAN+rVV10.", "r²SCAN+rVV10": 768.7, "r²SCAN": 714.2, "PBEsol": 659.4, "LDA": 712.5, "one-shot HSE06": 671.9, "HSE06": 670.8}, {"member": "3 × (O replaced by NH) on each face", "note": "Its faces have over 11 μC/cm² of uncancelled charge. It may be partway to the tetragonal (P4₂/nmc) phase, whose crystal, turned and evenly strained, fits its middle better than its own does: the atoms are a root-mean-square 0.31 Å off, against 0.33. The bare film that its change counts from lies on another cut of the crystal, so that change includes rearranging the film from one cut to the other. The bare film that its change counts from is only metastable, 0.35 J/m² over one that has left the phase, in r²SCAN+rVV10.", "r²SCAN+rVV10": 991.4, "r²SCAN": 944.1, "PBEsol": 868.4, "LDA": 932.5, "one-shot HSE06": 887.7, "HSE06": 886.2}, {"member": "1 × (3 O replaced by 2 N) on each face", "note": "Its faces have over 11 μC/cm² of uncancelled charge. The bare film that its change counts from is only metastable, 0.35 J/m² over one that has left the phase, in r²SCAN+rVV10.", "r²SCAN+rVV10": 1163.2, "r²SCAN": 1090.1, "PBEsol": 999.1, "LDA": 1114.2, "one-shot HSE06": 1000.8, "HSE06": 1000.1}], "agreement": {"margin": 3.0, "all methods": {"on_each_member's_sign": {"agree": 3, "disagree": 0}, "on_each_pair's_order": {"agree": 3, "disagree": 0}}, "r²SCAN against r²SCAN+rVV10": {"on_each_member's_sign": {"agree": 3, "disagree": 0}, "on_each_pair's_order": {"agree": 3, "disagree": 0}, "mean_difference": -58.3, "mean_absolute_difference_as_percent_of_the_mean_size": 6.0, "mean_absolute_difference_in_changes_between_members_as_percent_of_their_mean_size": 6.5}, "PBEsol against r²SCAN+rVV10": {"on_each_member's_sign": {"agree": 3, "disagree": 0}, "on_each_pair's_order": {"agree": 3, "disagree": 0}, "mean_difference": -132.0, "mean_absolute_difference_as_percent_of_the_mean_size": 13.6, "mean_absolute_difference_in_changes_between_members_as_percent_of_their_mean_size": 13.9}, "LDA against r²SCAN+rVV10": {"on_each_member's_sign": {"agree": 3, "disagree": 0}, "on_each_pair's_order": {"agree": 3, "disagree": 0}, "mean_difference": -54.7, "mean_absolute_difference_as_percent_of_the_mean_size": 5.6, "mean_absolute_difference_in_changes_between_members_as_percent_of_their_mean_size": 2.5}, "one-shot HSE06 against r²SCAN+rVV10": {"on_each_member's_sign": {"agree": 3, "disagree": 0}, "on_each_pair's_order": {"agree": 3, "disagree": 0}, "mean_difference": -121.0, "mean_absolute_difference_as_percent_of_the_mean_size": 12.4, "mean_absolute_difference_in_changes_between_members_as_percent_of_their_mean_size": 16.6}, "HSE06 against r²SCAN+rVV10": {"on_each_member's_sign": {"agree": 3, "disagree": 0}, "on_each_pair's_order": {"agree": 3, "disagree": 0}, "mean_difference": -122.0, "mean_absolute_difference_as_percent_of_the_mean_size": 12.5, "mean_absolute_difference_in_changes_between_members_as_percent_of_their_mean_size": 16.5}}}, {"quantity": "the energy of the change from the bare film, against free NH3 and H2O at 0 K, in eV for each (O replaced by NH)", "methods_and_checks": ["Single points, in VASP unless another code is named, on r²SCAN+rVV10 structures that the learned potential PET-MAD searched, at 0 K with static nuclei. One-shot HSE06 is HSE06's energy and levels on r²SCAN+rVV10's orbitals, without self-consistency. It hasn't been checked against measurements. A search with twice the effort, from another seed, found a lower form, by over 0.02 J/m², in 3 of 34 films with an ending or moved ions that keep their phase. The largest gain was 0.09 J/m², or 8% of their mean surface energy. The records give the forms so found, but a film with no such start may have missed as much."], "members": [{"member": "1 × (O replaced by NH) on each face", "note": "A film that we count as having left this phase is 0.30 J/m² lower in r²SCAN+rVV10. Its faces have over 11 μC/cm² of uncancelled charge. Any faces with which it leaves its phase are passed over, so its faces needn't be those that it has at other thicknesses. The bare film that its change counts from is only metastable, 0.35 J/m² over one that has left the phase, in r²SCAN+rVV10.", "r²SCAN+rVV10": 1.08, "r²SCAN": 1.118, "PBEsol": 0.969, "LDA": 0.96, "one-shot HSE06": 1.02, "HSE06": 1.019}, {"member": "3 × (O replaced by NH) on each face", "note": "Its faces have over 11 μC/cm² of uncancelled charge. It may be partway to the tetragonal (P4₂/nmc) phase, whose crystal, turned and evenly strained, fits its middle better than its own does: the atoms are a root-mean-square 0.31 Å off, against 0.33. The bare film that its change counts from lies on another cut of the crystal, so that change includes rearranging the film from one cut to the other. The bare film that its change counts from is only metastable, 0.35 J/m² over one that has left the phase, in r²SCAN+rVV10.", "r²SCAN+rVV10": 0.954, "r²SCAN": 0.986, "PBEsol": 0.88, "LDA": 0.907, "one-shot HSE06": 0.915, "HSE06": 0.914}], "agreement": {"margin": 0.03, "all methods": {"on_each_member's_sign": {"agree": 2, "disagree": 0}, "on_each_pair's_order": {"agree": 1, "disagree": 0}}, "r²SCAN against r²SCAN+rVV10": {"on_each_member's_sign": {"agree": 2, "disagree": 0}, "on_each_pair's_order": {"agree": 1, "disagree": 0}, "mean_difference": 0.035, "mean_absolute_difference_as_percent_of_the_mean_size": 3.4, "mean_absolute_difference_in_changes_between_members_as_percent_of_their_mean_size": 4.8}, "PBEsol against r²SCAN+rVV10": {"on_each_member's_sign": {"agree": 2, "disagree": 0}, "on_each_pair's_order": {"agree": 1, "disagree": 0}, "mean_difference": -0.0925, "mean_absolute_difference_as_percent_of_the_mean_size": 9.1, "mean_absolute_difference_in_changes_between_members_as_percent_of_their_mean_size": 29.4}, "LDA against r²SCAN+rVV10": {"on_each_member's_sign": {"agree": 2, "disagree": 0}, "on_each_pair's_order": {"agree": 1, "disagree": 0}, "mean_difference": -0.0835, "mean_absolute_difference_as_percent_of_the_mean_size": 8.2, "mean_absolute_difference_in_changes_between_members_as_percent_of_their_mean_size": 57.9}, "one-shot HSE06 against r²SCAN+rVV10": {"on_each_member's_sign": {"agree": 2, "disagree": 0}, "on_each_pair's_order": {"agree": 1, "disagree": 0}, "mean_difference": -0.0495, "mean_absolute_difference_as_percent_of_the_mean_size": 4.9, "mean_absolute_difference_in_changes_between_members_as_percent_of_their_mean_size": 16.7}, "HSE06 against r²SCAN+rVV10": {"on_each_member's_sign": {"agree": 2, "disagree": 0}, "on_each_pair's_order": {"agree": 1, "disagree": 0}, "mean_difference": -0.0505, "mean_absolute_difference_as_percent_of_the_mean_size": 5.0, "mean_absolute_difference_in_changes_between_members_as_percent_of_their_mean_size": 16.7}}}, {"quantity": "the film's energy over the compound's usual crystal, against free O2 at 0 K, in meV per cation", "methods_and_checks": ["Single points, in VASP unless another code is named, on r²SCAN+rVV10 structures that the learned potential PET-MAD searched, at 0 K with static nuclei. One-shot HSE06 is HSE06's energy and levels on r²SCAN+rVV10's orbitals, without self-consistency. It hasn't been checked against measurements. A search with twice the effort, from another seed, found a lower form, by over 0.02 J/m², in 3 of 34 films with an ending or moved ions that keep their phase. The largest gain was 0.09 J/m², or 8% of their mean surface energy. The records give the forms so found, but a film with no such start may have missed as much."], "members": [{"member": "1 × (O added as a peroxide) on each face", "note": "It has left its phase, as it was cut. The bare film that its change counts from is only metastable, 0.35 J/m² over one that has left the phase, in r²SCAN+rVV10.", "r²SCAN+rVV10": 532.3, "r²SCAN": 479.8, "PBEsol": 427.3, "LDA": 449.0, "one-shot HSE06": 460.7, "HSE06": 457.8}, {"member": "3 × (O added as a peroxide) on each face", "note": "Its faces have over 11 μC/cm² of uncancelled charge. A triplet of the film was tried, and didn't converge. The bare film that its change counts from is only metastable, 0.35 J/m² over one that has left the phase, in r²SCAN+rVV10.", "r²SCAN+rVV10": 769.5, "r²SCAN": 749.0, "PBEsol": 657.6, "LDA": 599.8, "one-shot HSE06": 767.2}], "agreement": {"margin": 3.0, "all methods": {"on_each_member's_sign": {"agree": 2, "disagree": 0}, "on_each_pair's_order": {"agree": 1, "disagree": 0}}, "r²SCAN against r²SCAN+rVV10": {"on_each_member's_sign": {"agree": 2, "disagree": 0}, "on_each_pair's_order": {"agree": 1, "disagree": 0}, "mean_difference": -36.5, "mean_absolute_difference_as_percent_of_the_mean_size": 5.6, "mean_absolute_difference_in_changes_between_members_as_percent_of_their_mean_size": 13.5}, "PBEsol against r²SCAN+rVV10": {"on_each_member's_sign": {"agree": 2, "disagree": 0}, "on_each_pair's_order": {"agree": 1, "disagree": 0}, "mean_difference": -108.0, "mean_absolute_difference_as_percent_of_the_mean_size": 16.7, "mean_absolute_difference_in_changes_between_members_as_percent_of_their_mean_size": 2.9}, "LDA against r²SCAN+rVV10": {"on_each_member's_sign": {"agree": 2, "disagree": 0}, "on_each_pair's_order": {"agree": 1, "disagree": 0}, "mean_difference": -126.0, "mean_absolute_difference_as_percent_of_the_mean_size": 19.4, "mean_absolute_difference_in_changes_between_members_as_percent_of_their_mean_size": 36.4}, "one-shot HSE06 against r²SCAN+rVV10": {"on_each_member's_sign": {"agree": 2, "disagree": 0}, "on_each_pair's_order": {"agree": 1, "disagree": 0}, "mean_difference": -36.9, "mean_absolute_difference_as_percent_of_the_mean_size": 5.7, "mean_absolute_difference_in_changes_between_members_as_percent_of_their_mean_size": 29.2}}}, {"quantity": "the energy of the change from the bare film, against free O2 at 0 K, in eV for each (O added as a peroxide)", "methods_and_checks": ["Single points, in VASP unless another code is named, on r²SCAN+rVV10 structures that the learned potential PET-MAD searched, at 0 K with static nuclei. One-shot HSE06 is HSE06's energy and levels on r²SCAN+rVV10's orbitals, without self-consistency. It hasn't been checked against measurements. A search with twice the effort, from another seed, found a lower form, by over 0.02 J/m², in 3 of 34 films with an ending or moved ions that keep their phase. The largest gain was 0.09 J/m², or 8% of their mean surface energy. The records give the forms so found, but a film with no such start may have missed as much."], "members": [{"member": "1 × (O added as a peroxide) on each face", "note": "It has left its phase, as it was cut. The bare film that its change counts from is only metastable, 0.35 J/m² over one that has left the phase, in r²SCAN+rVV10.", "r²SCAN+rVV10": -0.811, "r²SCAN": -0.757, "PBEsol": -0.889, "LDA": -1.148, "one-shot HSE06": -0.67, "HSE06": -0.686}, {"member": "3 × (O added as a peroxide) on each face", "note": "Its faces have over 11 μC/cm² of uncancelled charge. A triplet of the film was tried, and didn't converge. The bare film that its change counts from is only metastable, 0.35 J/m² over one that has left the phase, in r²SCAN+rVV10.", "r²SCAN+rVV10": 0.362, "r²SCAN": 0.466, "PBEsol": 0.318, "LDA": 0.019, "one-shot HSE06": 0.594}], "agreement": {"margin": 0.03, "all methods": {"on_each_member's_sign": {"agree": 1, "disagree": 0, "too_close_to_tell": 1}, "on_each_pair's_order": {"agree": 1, "disagree": 0}}, "r²SCAN against r²SCAN+rVV10": {"on_each_member's_sign": {"agree": 2, "disagree": 0}, "on_each_pair's_order": {"agree": 1, "disagree": 0}, "mean_difference": 0.079, "mean_absolute_difference_as_percent_of_the_mean_size": 13.5, "mean_absolute_difference_in_changes_between_members_as_percent_of_their_mean_size": 4.3}, "PBEsol against r²SCAN+rVV10": {"on_each_member's_sign": {"agree": 2, "disagree": 0}, "on_each_pair's_order": {"agree": 1, "disagree": 0}, "mean_difference": -0.061, "mean_absolute_difference_as_percent_of_the_mean_size": 10.4, "mean_absolute_difference_in_changes_between_members_as_percent_of_their_mean_size": 2.9}, "LDA against r²SCAN+rVV10": {"on_each_member's_sign": {"agree": 1, "disagree": 0, "too_close_to_tell": 1}, "on_each_pair's_order": {"agree": 1, "disagree": 0}, "mean_difference": -0.34, "mean_absolute_difference_as_percent_of_the_mean_size": 58.0, "mean_absolute_difference_in_changes_between_members_as_percent_of_their_mean_size": 0.5}, "one-shot HSE06 against r²SCAN+rVV10": {"on_each_member's_sign": {"agree": 2, "disagree": 0}, "on_each_pair's_order": {"agree": 1, "disagree": 0}, "mean_difference": 0.186, "mean_absolute_difference_as_percent_of_the_mean_size": 31.8, "mean_absolute_difference_in_changes_between_members_as_percent_of_their_mean_size": 7.8}}}]}